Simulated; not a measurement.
{"formula": "Mg14CrAl", "space_group": "Amm2", "property": "altermagnetism and spin splitting", "method": {"name": "r²SCAN", "program": "dft", "known_error": "Its classing of a given order agreed with a second analysis for all 137 antiferromagnets in our tests, so it is as sure as the calculated order and structure."}, "notes": ["The remaining notes are on the crystal's structure and ground state.", "r²SCAN puts the magnetic metals Cr, Fe and Co too low in energy beside many of their compounds, so one that has been made can seem unstable, most of all where that element is among its competing phases.", "A non-collinear magnetic order, of which none was calculated, may be lower.", "r²SCAN can give a metal moments that are too large, or that the real one lacks, and can choose the wrong order."], "caution": "The crystal's structure or ground state is in some doubt; see the notes after the results.", "structure": {"cell": {"a": 10.163, "b": 6.212, "c": 10.898}, "sites": [["Mg", "2a", 0, 0, 0.0002], ["Mg", "2a", 0, 0, 0.5], ["Mg", "4c", 0.2522, 0, 0.1651], ["Mg", "4c", 0.2523, 0, 0.6644], ["Mg", "4d", 0, 0.2502, 0.7516], ["Mg", "4e", 0.5, 0.249, 0.748], ["Mg", "8f", 0.259, 0.249, 0.4176], ["Cr", "2b", 0.5, 0, 0.5013], ["Al", "2b", 0.5, 0, 0.0018]], "relaxed_in": "r²SCAN", "starting_structure": "a calculated one from the Alexandria database"}, "values": {"is_altermagnet": false, "largest_spin_moment_within_a_sphere_μB": 4.02}, "ground_state": {"method": "r²SCAN", "program": "dft", "energy_above_hull_meV_per_atom": 67, "magnetic_order": "antiferromagnetic"}, "notes_on_the_results": {"notes": ["In the calculated order, spins are opposed in all of the Cr–Cr pairs at 6.21 Å and in half at 6.27 Å. The real crystal's pattern can be another.", "It isn't an altermagnet, since a translation takes one spin's atoms to the other's, which makes the two spins' bands the same at every k-point. None of the orders that were searched is one.", "The remaining notes are on the crystal's structure and ground state.", "In its magnetic order, a distortion strains the crystal by up to 0.2%, which is averaged out in the structure that is given."]}}